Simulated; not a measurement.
{"formula": "TiCu4Au", "space_group": "F-43m", "property": "Bader charges", "method": {"name": "r²SCAN, with Bader's analysis of the density", "program": "our DFT code", "known_error": "In our tests on over 100 crystals, our DFT code's and VASP's mean charges of an element differed by 0.01 e in the median, and by about 0.3 e at most, in perchlorates, where our DFT code's match a calculation with all the electrons."}, "notes": ["A Bader charge is not an oxidation state: in a salt it's usually smaller, and in an alloy it also counts how the atoms share the space.", "Our own script averages the atoms' charges, and gives any maximum of the density on a bond between two like atoms of a non-metal or metalloid to those atoms.", "Electrons between the atoms, as in an electride, count as an atom's unless the density has a maximum there.", "The values leave out spin–orbit coupling."], "values": {"mean_charges_e": {"Ti": 1.53, "Cu": -0.17, "Au": -0.85}, "mean_basin_volumes_Å3": {"Ti": 10.4, "Cu": 11.9, "Au": 20.2}}, "structure": {"cell": {"a": 6.793}, "sites": [["Ti", "4a", 0, 0, 0], ["Cu", "16e", 0.6251, 0.6251, 0.6251], ["Au", "4c", 0.25, 0.25, 0.25]], "relaxed_in": "r²SCAN", "starting_structure": "a calculated one from the Alexandria database"}, "ground_state": {"method": "r²SCAN", "program": "our DFT code", "energy_above_hull_meV_per_atom": 5, "magnetic_order": "none"}, "run_times": {"this_property": ["Our DFT code, r²SCAN single point with Bader charges (6 atoms, 10×10×10 k-mesh): 15 s on 4 vCPUs (AMD EPYC)."]}}